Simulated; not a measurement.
{"series": "The hop of an interstitial Zr in crystals with a gap, at the charge +1", "what_changes": "the host", "about": "These values are gathered from the members' own records, and the series may have further members that aren't given here. A pair of members is compared in the methods that have both. The methods disagree on it if two put it in opposite orders, each by more than any stated margin, and it's otherwise too close to tell if one is within that margin. Signs are counted likewise. A percentage is null where the mean size is within the margin. Agreement between methods doesn't show that they're right.", "quantities": [{"quantity": "the migration volume, in Å³", "methods_and_checks": ["Plane-wave PAW DFT, from supercells' stresses, with each method on its own lattice. This kind missed its check against measurements. The main methods missed five measured migration volumes, all small, by 93% of their mean size on average. Only one was in a host with a gap, germanium, where r²SCAN has the right sign but over twice the size. No saddle's anisotropy was checked. A migration volume can depend on the supercell's size, mostly in oxides and Ge. In r²SCAN a larger supercell changed 13 of 77 migration volumes by over 10% and 0.5 Å³, with a median of 19% among those. Ten of them were among the 32 in oxides, and two among the five in Ge."], "members": [{"member": "SiGe ordered as zinc blende", "note": "By the search, a change of spin on the way could lower the barrier.", "r²SCAN": 10.1, "HSE06": 10.6, "PBEsol": 10.1}, {"member": "silicon", "note": "By the search, a change of spin on the way could lower the barrier.", "r²SCAN": 7.9, "HSE06": 8.4, "PBEsol": 6.8}, {"member": "zinc-blende AlAs", "note": "By the search, a change of spin on the way could lower the barrier.", "r²SCAN": 1.6, "HSE06": 1.7, "PBEsol": -0.5}, {"member": "zinc-blende GaAs", "note": "By the search, a change of spin on the way could lower the barrier.", "r²SCAN": 13.7, "HSE06": 14.4, "PBEsol": 16.6}, {"member": "zinc-blende GaP", "note": "By the search, a change of spin on the way could lower the barrier.", "r²SCAN": 11.7, "HSE06": 12.3, "PBEsol": 12.2}, {"member": "zinc-blende GaSb", "note": "By the search, a change of spin on the way could lower the barrier.", "r²SCAN": 18.4, "HSE06": 19.1, "PBEsol": 22.8}], "agreement": {"margin": 0.7, "all methods": {"on_each_member's_sign": {"agree": 5, "disagree": 0, "too_close_to_tell": 1}, "on_each_pair's_order": {"agree": 15, "disagree": 0}}, "HSE06 against r²SCAN": {"on_each_member's_sign": {"agree": 6, "disagree": 0}, "on_each_pair's_order": {"agree": 15, "disagree": 0}, "mean_difference": 0.517, "mean_absolute_difference_as_percent_of_the_mean_size": 4.9, "mean_absolute_difference_in_changes_between_members_as_percent_of_their_mean_size": 3.6}, "PBEsol against r²SCAN": {"on_each_member's_sign": {"agree": 5, "disagree": 0, "too_close_to_tell": 1}, "on_each_pair's_order": {"agree": 15, "disagree": 0}, "mean_difference": 0.767, "mean_absolute_difference_as_percent_of_the_mean_size": 17.4, "mean_absolute_difference_in_changes_between_members_as_percent_of_their_mean_size": 43.7}}}]}